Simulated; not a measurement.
{"formula": "Na2Se2", "space_group": "P6_3/mmc", "property": "electronic permittivity and Born charges", "method": {"name": "HSE06 perturbation theory, with the ions held, on the structure from r²SCAN+rVV10", "program": "dft", "known_error": "In our tests of HSE06 on 19 crystals without moments, the electronic permittivity was typically 2% from the measured one, and at worst 35% too low."}, "notes": ["The indices and the reflectance, at normal incidence, hold well below the gap and above the vibrations, and the polarisability is by Clausius and Mossotti's relation. A single permittivity is a mean over directions, and the single index and the reflectance follow from the mean electronic permittivity. The principal indices are listed lowest first, and the birefringence is their spread.", "Tensors have x along a and y in the plane of a and b, and a Born tensor is that of the atom at its site's listed position, with a row for each direction of the field. An element's sites are numbered in the structure's order.", "The structure's stability wasn't tested in HSE06."], "caution": "Some of these results are doubtful; see the notes after them.", "values": {"electronic_permittivity": 4.57, "refractive_index": 2.14, "principal_refractive_indices": [1.967, 1.967, 2.44], "birefringence": 0.473, "reflectance_below_the_gap": 0.131, "electronic_polarisability_Å3_per_formula_unit": 12.8, "electronic_permittivity_tensor": [[3.87, 0, 0], [0, 3.87, 0], [0, 0, 5.96]], "born_charges_e": [{"site": "Na1", "mean": 1.2, "tensor": [[1.18, 0, 0], [0, 1.18, 0], [0, 0, 1.24]]}, {"site": "Na2", "mean": 0.98, "tensor": [[1.06, 0, 0], [0, 1.06, 0], [0, 0, 0.8]]}, {"site": "Se", "mean": -1.09, "tensor": [[-1.12, 0, 0], [0, -1.12, 0], [0, 0, -1.02]]}]}, "structure": {"cell": {"a": 4.626, "c": 10.668}, "sites": [["Na", "2a", 0, 0, 0], ["Na", "2c", "1/3", "2/3", 0.25], ["Se", "4f", "1/3", "2/3", 0.6354]], "relaxed_in": "r²SCAN+rVV10", "starting_structure": "a calculated one from the Materials Project"}, "ground_state": {"method": "r²SCAN+rVV10", "program": "dft", "energy_above_hull_meV_per_atom": 0, "magnetic_order": "none"}, "notes_on_the_results": {"notes": ["Where the gap without exact exchange is narrow or closed, as it is here, HSE06's electronic permittivity can be far off.", "The remaining notes are on the crystal's structure and ground state.", "Only estimates put some other structures of this formula higher, so one may still be lower. They rest partly on a stored DFT result in the DFT code's r²SCAN, shifted by a fit to the scale of the DFT code's r²SCAN+rVV10, and partly on a structure that a learned potential relaxed, and DFT didn't.", "At its size, the gap in r²SCAN+rVV10 is typically 20 to 40% too narrow, by our tests, and can be under half the real one."]}, "run_times": {"this_property": ["HSE06 single point (8 atoms, 50 k-points): 12 s on 16 vCPUs (AMD EPYC).", "HSE06 DFPT permittivity and Born charges with their ground state (8 atoms, 50 k-points, 256-point k-mesh for the field's response in a reduced basis, 400-point k-mesh for the sum of the electric susceptibility, 18-point k-mesh for the exact exchange in that response): 12 min on 16 vCPUs (AMD EPYC).", "Together these used 3.3 vCPU-hours."]}}